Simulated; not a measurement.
{"formula": "Ta2Ru3Rh3", "space_group": "Pmmm", "property": "electric field gradients and quadrupole couplings", "method": {"name": "r²SCAN", "program": "dft", "known_error": "In our tests on 74 crystals, none a known magnet or with a U, 83 quadrupole couplings lay typically 10% from the measured ones, but small ones can be far off, and in four salts with nearly degenerate d orbitals Fe's Mössbauer splittings were mostly 1.6 to 3 times too large."}, "notes": ["The gradients are for atoms at rest. Vzz is the tensor's principal value of largest size. A coupling is the size of eQVzz/h, for the isotope's tabulated quadrupole moment Q (Stone, IAEA, INDC(NDS)-0833, 2021). A site's number counts its element's sites in the structure's order.", "Spin–orbit coupling is left out, which can move the gradients at and beside Ta. In our tests it moved some heavy elements' by next to nothing, and Bi's in Bi₂Se₃ by over half.", "The gradients are those of the magnetic state, whose order, uneven filling of the orbitals or slight distortion can give a site a gradient or an asymmetry that the structure's symmetry forbids. Where it makes a site's atoms differ, the largest is given. An NQR line leaves out the hyperfine field of that order, which would split it."], "caution": "Some of these results are doubtful; see the notes after them.", "structure": {"cell": {"a": 3.862, "b": 3.872, "c": 7.734}, "sites": [["Ta", "2q", 0, 0, 0.2491], ["Ru", "1b", 0.5, 0, 0], ["Ru", "1d", 0.5, 0, 0.5], ["Ru", "1e", 0, 0.5, 0], ["Rh", "1g", 0, 0.5, 0.5], ["Rh", "2t", 0.5, 0.5, 0.251]], "relaxed_in": "r²SCAN", "starting_structure": "a calculated one from the Alexandria database"}, "values": {"sites": {"Ta": {"Vzz_1e21_V_per_m2": -1.08, "asymmetry": 0.97, "isotope": "181Ta", "quadrupole_coupling_size_MHz": 83.1, "highest_NQR_line_MHz": 16.0}, "Ru1": {"Vzz_1e21_V_per_m2": -0.82, "asymmetry": 0.25, "Vzz_axis": "along c", "isotope": "101Ru", "quadrupole_coupling_size_MHz": 9.1, "highest_NQR_line_MHz": 2.7}, "Ru2": {"Vzz_1e21_V_per_m2": -0.67, "asymmetry": 0.8, "Vzz_axis": "along b", "isotope": "101Ru", "quadrupole_coupling_size_MHz": 7.45, "highest_NQR_line_MHz": 2.04}, "Ru3": {"Vzz_1e21_V_per_m2": 0.88, "asymmetry": 0.83, "Vzz_axis": "along b", "isotope": "101Ru", "quadrupole_coupling_size_MHz": 9.76, "highest_NQR_line_MHz": 2.66}, "Rh1": {"Vzz_1e21_V_per_m2": -2.25, "asymmetry": 0.09}, "Rh2": {"Vzz_1e21_V_per_m2": -2.65, "asymmetry": 0.12}}}, "ground_state": {"method": "r²SCAN", "program": "dft", "energy_above_hull_meV_per_atom": 27, "magnetic_order": "ferromagnetic", "kind_of_order_is_decided_in_this_method": false}, "notes_on_the_results": {"notes": ["At Ru1, a coarser mesh of k-points changes the gradient by 12%.", "At Ru2, a coarser mesh of k-points changes the gradient by 14%.", "At Ru3, a coarser mesh of k-points changes the gradient by 13%.", "By Löwdin's projections, Ru1's d orbitals hold 7.27 electrons, and dxy + dx²−y² − (dxz + dyz)/2 − dz² is −0.09, with z along the axis of Vzz; Ru2's d orbitals hold 7.30 electrons, and dxy + dx²−y² − (dxz + dyz)/2 − dz² is +0.11, with z along the axis of Vzz; Ru3's d orbitals hold 7.27 electrons, and dxy + dx²−y² − (dxz + dyz)/2 − dz² is −0.03, with z along the axis of Vzz. These counts move charge from anions to cations, so they compare only between sites with like neighbours, and to about 0.03 electron. A positive imbalance makes Vzz more positive, but uneven p orbitals, which aren't counted, often outweigh it.", "At Ta, Rh1 and Rh2, a coarser mesh of k-points may change the gradient by up to a quarter, or by 0.04 × 10²¹ V/m² where it is small.", "Where the asymmetry is near 1, Vzz's sign and axis say little.", "The remaining notes are on the crystal's structure and ground state.", "The magnetic order is undecided, since the lowest states are too close to rank with confidence. DFT often gives a metal weak moments that the real one lacks, so this one's may not be real."]}, "run_times": {"this_property": ["r²SCAN single point with electric field gradients, 2 runs (8 atoms, spin-polarised): 63 s (1,584 k-points) and 2.3 min (3,468 k-points) on 16 vCPUs (AMD EPYC).", "r²SCAN single point (8 atoms, 800 k-points, spin-polarised): 51 s on 16 vCPUs (AMD EPYC).", "Together these used 67 vCPU-minutes."]}}